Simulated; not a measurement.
{"formula": "In2O3", "space_group": "P6_3/mmc", "property": "electric field gradients and quadrupole couplings", "method": {"name": "r²SCAN", "program": "dft", "known_error": "In our tests on 74 crystals, 83 quadrupole couplings of various elements lay typically 10% from the measured ones, and within 25% four times in five, though small ones can be far off."}, "notes": ["The gradients are for atoms at rest. Vzz is the tensor's principal value of largest size. A coupling is the size of eQVzz/h, for the isotope's tabulated quadrupole moment Q (Stone, IAEA, INDC(NDS)-0833, 2021). A site's number counts its element's sites in the structure's order.", "Spin–orbit coupling is left out, which can move the gradients at and beside In. In our tests it moved some heavy elements' by next to nothing, and Bi's in Bi₂Se₃ by over half.", "The remaining notes are on the crystal's structure and ground state.", "The gap of an oxide of Zn, Cd, In or tetravalent Sn in r²SCAN is often half the real one."], "caution": "The crystal's structure or ground state is in some doubt; see the notes after the results.", "values": {"sites": {"In1": {"Vzz_1e21_V_per_m2": 11.5, "asymmetry": 0.0, "Vzz_axis": "along c", "isotope": "115In", "quadrupole_coupling_size_MHz": 214, "highest_NQR_line_MHz": 35.6}, "In2": {"Vzz_1e21_V_per_m2": -1.53, "asymmetry": 0.0, "Vzz_axis": "along c (towards a neighbouring O)", "isotope": "115In", "quadrupole_coupling_size_MHz": 28.5, "highest_NQR_line_MHz": 4.76}, "O1": {"Vzz_1e21_V_per_m2": -8.71, "asymmetry": 0.0, "isotope": "17O", "quadrupole_coupling_size_MHz": 5.39, "highest_NQR_line_MHz": 1.62}, "O2": {"Vzz_1e21_V_per_m2": -0.31, "asymmetry": 0.0, "isotope": "17O", "quadrupole_coupling_size_MHz": 0.191, "highest_NQR_line_MHz": 0.057}}}, "structure": {"cell": {"a": 3.517, "c": 12.527}, "sites": [["In", "2a", 0, 0, 0], ["In", "2c", "1/3", "2/3", 0.25], ["O", "2b", 0, 0, 0.25], ["O", "4f", "1/3", "2/3", 0.0777]], "relaxed_in": "r²SCAN", "starting_structure": "a calculated one from the Alexandria database"}, "ground_state": {"method": "r²SCAN", "program": "dft", "energy_above_hull_meV_per_atom": 95, "magnetic_order": "none"}, "notes_on_the_results": {"notes": ["By Löwdin's projections, In1's p orbital along the axis of Vzz holds 0.34 electrons, and the two across it 0.39 each on average; In2's p orbital along the axis of Vzz holds 0.41 electrons, and the two across it 0.38 each on average. These counts move charge from anions to cations, so they compare only between sites with like neighbours, and to about 0.03 electron. In our tests an imbalance of under 0.2 electron followed the gradient poorly.", "The remaining notes are on the crystal's structure and ground state.", "The crystal lies 95 meV per atom above another structure of this formula, a measured one (COD 2310009) in space group Ia-3."]}, "run_times": {"this_property": ["r²SCAN single point with electric field gradients (10 atoms, 363 k-points): 6 s on 4 vCPUs (AMD EPYC).", "r²SCAN single point (10 atoms, 363 k-points): 7 s on 4 vCPUs (AMD EPYC).", "Together these used 52 vCPU-seconds."]}}